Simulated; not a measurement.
{"formula": "SrPtO3", "space_group": "Cmcm", "property": "dielectric response", "method": {"name": "r²SCAN perturbation theory, at 0 K", "program": "dft", "known_error": "In our tests against measurements, in r²SCAN, electronic permittivities over 5, in transition metals' compounds, were typically 16% too high (12 crystals), and static ones under 20 in those compounds were 13% off (10, mostly measured at room temperature)."}, "notes": ["In our tests on crystals that have gaps under 1.5 eV and no Pb or Bi, the electronic permittivity was up to 40% off.", "The indices and the reflectance, at normal incidence, hold well below the gap and above the vibrations, and the polarisability is by Clausius and Mossotti's relation. A single permittivity is a mean over directions, and the single index and the reflectance follow from the mean electronic permittivity. The principal indices are listed lowest first, and the birefringence is their spread.", "Tensors have x along a and y in the plane of a and b, and a Born tensor is that of the atom at its site's listed position, with a row for each direction of the field. An element's sites are numbered in the structure's order.", "The listed frequencies are harmonic, at Γ and transverse, with each degenerate set given once. Stability away from Γ wasn't calculated.", "The values leave out spin–orbit coupling.", "The remaining notes are on the crystal's structure and ground state.", "In our tests on compounds of Rh, Ir, Pd, Pt or Au with oxygen or a halogen, the gap in r²SCAN was typically 30 to 50% narrower than HSE06's, which may itself be too wide."], "caution": "Some of these results are doubtful; see the notes after them.", "structure": {"cell": {"a": 3.206, "b": 10.28, "c": 7.56}, "sites": [["Sr", "4c", 0, 0.2483, 0.25], ["Pt", "4a", 0, 0, 0], ["O", "4c", 0, 0.9275, 0.25], ["O", "8f", 0, 0.3786, 0.5436]], "relaxed_in": "r²SCAN", "starting_structure": "a calculated one from the Open Quantum Materials Database"}, "values": {"static_permittivity": 11.9, "electronic_permittivity": 6.58, "ionic_permittivity": 5.31, "refractive_index": 2.57, "principal_refractive_indices": [2.193, 2.694, 2.771], "birefringence": 0.578, "reflectance_below_the_gap": 0.193, "electronic_polarisability_Å3_per_formula_unit": 9.67, "static_permittivity_tensor": [[13.3, 0, 0], [0, 9.72, 0], [0, 0, 12.6]], "electronic_permittivity_tensor": [[7.26, 0, 0], [0, 4.81, 0], [0, 0, 7.68]], "born_charges_e": [{"site": "Sr", "mean": 2.73, "tensor": [[2.32, 0, 0], [0, 3.49, 0], [0, 0, 2.39]]}, {"site": "Pt", "mean": 3.03, "tensor": [[4.94, 0, 0], [0, 1.02, -0.53], [0, -1.68, 3.12]]}, {"site": "O1", "mean": -1.88, "tensor": [[-1.03, 0, 0], [0, -1.15, 0], [0, 0, -3.46]]}, {"site": "O2", "mean": -1.94, "tensor": [[-3.12, 0, 0], [0, -1.69, 0.26], [0, 0.24, -1.03]]}], "infrared_active_frequencies_cm-1": [118, 129, 151, 176, 203, 309, 390, 425, 490, 510, 530, 562, 578], "permittivity_that_each_adds": [0.03, 0.24, 0.74, 0.55, 0.69, 0.3, 0.24, 0.03, 1.47, 0.03, 0.25, 0.11, 0.62], "other_optical_frequencies_cm-1": [107, 109, 152, 199, 274, 287, 320, 465, 486, 533, 533, 553, 568, 635], "highest_polar_longitudinal_frequency_cm-1": 651}, "ground_state": {"method": "r²SCAN", "program": "dft", "energy_above_hull_meV_per_atom": 0, "magnetic_order": "none"}, "notes_on_the_results": {"notes": ["The k-mesh may be coarse for the vibrations. It wasn't refined further, since a small error in their forces would change the static permittivity by under 4%.", "The least direct gap is only 1.42 eV in r²SCAN, whose gaps are usually too narrow, so the electronic permittivity and the figures that grow with it may be too large. In our tests r²SCAN's ε∞ was 7% above measurement in GaAs, but 29% in Cu₂O, whose band edge has d states.", "Of the 5.31 that the ions add to the mean permittivity, 1.47 comes from the vibration at 490 cm⁻¹ (kinetic energy 89% O and 11% Pt), 0.74 from that at 151 cm⁻¹ (69% Sr and 29% Pt) and 0.69 from that at 203 cm⁻¹ (52% Sr and 42% Pt). The lowest vibration that adds 0.1 or more is at 129 cm⁻¹ (69% Sr and 29% Pt), and adds 0.24. The polar vibrations' mean frequency, weighted by what each adds and taken over inverse squares, is 235 cm⁻¹.", "The lowest optical vibration's kinetic energy is 91% Sr, and the highest one's 100% O.", "The structure's symmetry forbids piezoelectricity."]}, "run_times": {"this_property": ["r²SCAN DFPT Γ-point phonons, permittivity and Born charges with their ground state (10 atoms, 160 k-points, further k-points of its own for the field's response): 34 s on 16 vCPUs (AMD EPYC)."]}}